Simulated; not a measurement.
{"formula": "KTl2CdBr5", "space_group": "Cmc2_1", "property": "relaxed structure and formation energy", "method": {"name": "r²SCAN+rVV10", "program": "our DFT code"}, "notes": ["A learned potential took the relaxation's first steps, and DFT finished it. No distortion of lower symmetry was looked for, except any that an order of spins or orbitals brings, so the crystal may be unstable against one.", "The values with spin–orbit coupling rest on a further run, with no atom moved. All the others leave it out. In our tests on six compounds, our DFT code and VASP differed by 0.01 eV per atom on average in the coupling's effect on the formation energy.", "The hull is built from a list of measured and predicted phases of these elements, in the same method. Most of those were relaxed by a learned potential and then loosely by DFT, which in a few left the potential's cell as it was.", "Without spin–orbit coupling, which lowers free atoms of Tl, Pb, Bi and Po, the cohesive energy is too high.", "A label such as Tl1 counts that element's sites, in the structure's order.", "The formation energy is relative to bcc K, hcp Tl, hcp Cd and solid Br₂.", "Our list of phases has no other structure of this formula, so none was compared.", "Without spin–orbit coupling, the gap in r²SCAN+rVV10 of a halide of Tl or Pb is typically about 10% too narrow.", "With spin–orbit coupling a gap in r²SCAN+rVV10 is usually too narrow, so it needn't be nearer the real one than the gap without."], "caution": "Some of these results are doubtful; see the notes after them.", "structure": {"cell": {"a": 4.164, "b": 18.908, "c": 15.553}, "sites": [["K", "4a", 0, 0.0454, 0], ["Tl", "4a", 0, 0.3579, 0.1615], ["Tl", "4a", 0, 0.4264, 0.8026], ["Cd", "4a", 0, 0.2636, 0.4143], ["Br", "4a", 0, 0.0118, 0.6837], ["Br", "4a", 0, 0.1228, 0.4609], ["Br", "4a", 0, 0.2122, 0.0325], ["Br", "4a", 0, 0.2551, 0.7894], ["Br", "4a", 0, 0.4034, 0.3658]], "relaxed_in": "r²SCAN+rVV10", "before_relaxation": {"source": "a calculated one from the Alexandria database", "space_group": "Cmc2_1", "cell": {"a": 4.38, "b": 18.566, "c": 16.997}, "sites": [["K", "4a", 0, 0.0519, 0], ["Tl", "4a", 0, 0.3495, 0.1809], ["Tl", "4a", 0, 0.4334, 0.785], ["Cd", "4a", 0, 0.2552, 0.4072], ["Br", "4a", 0, 0.0223, 0.6681], ["Br", "4a", 0, 0.1088, 0.4208], ["Br", "4a", 0, 0.2292, 0.015], ["Br", "4a", 0, 0.2565, 0.7886], ["Br", "4a", 0, 0.4008, 0.3725]]}}, "values": {"formation_energy_eV_per_atom": -1.151, "energy_above_hull_meV_per_atom": 78, "cohesive_energy_eV_per_atom": 2.75, "band_gap_eV": 2.94, "gap_is_direct": false, "least_direct_gap_eV": 3.09, "density_g_per_cm3": 5.21, "volume_Å3_per_atom": 34.01, "magnetic_order": "none", "formation_energy_with_spin_orbit_eV_per_atom": -1.11, "band_gap_with_spin_orbit_eV": 2.63, "least_direct_gap_with_spin_orbit_eV": 2.96, "dimensions_of_bonding": 3, "is_polar": true, "nearest_neighbours_Å": {"Cd–Br": 2.75, "K–Br": 3.05, "Tl–Br": 3.22}, "neighbours": {"K": "5 Br at 3.05 to 3.24 Å", "Tl1": "8 Br at 3.24 to 3.77 Å", "Tl2": "6 Br at 3.22 to 3.37 Å", "Cd": "6 Br at 2.75 to 2.87 Å [CdBr₆ octahedron, angles 86 to 95°]", "Br1": "1 K at 3.05 Å and 4 Tl (2 at 3.22 and 2 at 3.24 Å)", "Br2": "1 Cd at 2.76 Å, 1 K at 3.24 Å and 4 Tl (2 at 3.36 and 2 at 3.77 Å)", "Br3": "2 Cd at 2.81 Å (95° apart), 1 K at 3.19 Å and 1 Tl at 3.41 Å", "Br4": "2 Cd at 2.87 Å (93° apart) and 3 Tl (1 at 3.25 and 2 at 3.58 Å)", "Br5": "1 Cd at 2.75 Å, 2 K at 3.10 Å and 2 Tl at 3.29 and 3.37 Å"}, "lowest_mixture_of_other_formulas": [{"formula": "Tl4CdBr6", "space_group": "P4/mnc", "share_of_atoms": 0.611, "formation_energy_eV_per_atom": -0.993, "structure_is_by_analogy": true}, {"formula": "K4CdBr6", "space_group": "R-3c", "share_of_atoms": 0.204, "formation_energy_eV_per_atom": -1.738, "structure_is_by_analogy": true}, {"formula": "KCdBr3", "space_group": "Pnma", "share_of_atoms": 0.185, "formation_energy_eV_per_atom": -1.446, "structure_is_by_analogy": true}], "energy_above_that_mixture_meV_per_atom": 78}, "notes_on_the_results": {"notes": ["The crystal's relaxation moved far from the starting structure.", "Through its 8 Br, Tl1 shares faces with 3 Tl and 1 Cd, edges with 1 Tl and 2 Cd, and corners with 6 Tl and 2 Cd. Through its 6 Br, Tl2 shares a face with 1 Tl, edges with 3 Tl and 2 Cd, and corners with 6 Tl (Tl–Br–Tl 129 to 168°) and 1 Cd. Through its 6 Br, Cd shares a face with 1 Tl, edges with 4 Tl and 2 Cd, and corners with 3 Tl. That count leaves out K.", "No moments survive from a start with parallel spins.", "The band gap is indirect, from Γ to the zone-boundary point k = (0, 1, 0). The least direct gap lies at a point near k = (0, 0.28, 0). Here k is in the reciprocal axes of the conventional cell."], "on_the_method": {"known_error": "On compounds with a large volume per atom in our tests, it missed measured formation enthalpies by 0.06 eV per atom and volumes by 1.7% on average. Its competing phases and elements may have used any of our builds. Put on one zero, their energies agreed within 0.13 meV per atom in nine of ten, but about one magnetic run in fifty ended in another state."}}, "run_times": {"relaxation_and_ground_state": ["The learned potential PET-MAD, first guess at the structure, which DFT may not use (18 atoms): 12 s on 4 vCPUs (Intel Xeon).", "Our DFT code, r²SCAN+rVV10 single point, 2 runs (18 atoms): 20 s (12 k-points) and 39 s (20 k-points, spin-polarised) on 4 vCPUs (Intel Xeon).", "Our DFT code, r²SCAN+rVV10 relaxation, 3 runs (18 atoms): from 13 s (20 k-points, 2 steps) to 24 s (20 k-points, 8 steps) on 16 vCPUs (Intel Xeon), summing to 59 s.", "Our DFT code, r²SCAN+rVV10 single point with band energies, 3 runs (18 atoms, 20 k-points): from 14 s (bands at 24 k-points) to 20 s (bands at 54 k-points) on 16 vCPUs (Intel Xeon), summing to 52 s.", "Our DFT code, r²SCAN+rVV10+SOC single point with band energies, 2 runs (18 atoms, 12 k-points): 41 s (bands at 11 k-points) and 57 s (with a search for the band edges over many further k-points) on 16 vCPUs (Intel Xeon).", "Together these used 60 vCPU-minutes."]}}